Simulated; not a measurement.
{"formula": "Ba3Mg7Al2", "space_group": "R-3m", "property": "plasma frequency and Fermi velocity", "method": {"name": "r²SCAN", "program": "The DFT code and BoltzTraP2 26.3.1", "known_error": "In our tests on 28 metals, its plasma frequencies missed the measured ones by 13% in the median and were mostly too high, most of all in the magnets Fe and FeSn, at 1.7 and 2.6 times the measured."}, "notes": ["BoltzTraP2 interpolated the bands from 3322 irreducible k-points. The sums over the Fermi surface are at 300 K, without spin–orbit coupling. The plasma frequency is Drude's, unscreened. All electrons are taken to have one mean free path λ, which isn't calculated. Correlations that make electrons heavier are left out."], "structure": {"cell": {"a": 6.429, "c": 30.209}, "sites": [["Ba", "3a", 0, 0, 0], ["Ba", "6c", 0, 0, 0.1467], ["Mg", "3b", 0, 0, 0.5], ["Mg", "18h", 0.1661, 0.8339, 0.4095], ["Al", "6c", 0, 0, 0.3344]], "relaxed_in": "r²SCAN", "starting_structure": "a calculated one from the Alexandria database"}, "values": {"plasma_frequency_eV": 2.86, "rms_fermi_velocity_1e5_m_per_s": 3.91, "resistivity_times_mean_free_path_1e-16_ohm_m2": 25.8, "lowest_plasma_frequency_eV": 2.79, "highest_plasma_frequency_eV": 2.89, "resistivity_times_mean_free_path_along_best_axis_1e-16_ohm_m2": 25.3, "resistivity_times_mean_free_path_along_worst_axis_1e-16_ohm_m2": 26.8}, "ground_state": {"method": "r²SCAN", "program": "dft", "energy_above_hull_meV_per_atom": 62, "magnetic_order": "none"}, "notes_on_the_results": {"notes": ["The plasma frequency is 2.89 eV in the ab plane and 2.79 along c, with a root mean square of 2.86. On their own k-mesh, these sums have 0.61 states per eV and atom at the Fermi level.", "The resistivity times λ is 25.3 × 10⁻¹⁶ Ω m² in the ab plane and 26.8 along c, with a harmonic mean of 25.8."]}, "run_times": {"this_property": ["r²SCAN single point with band energies, 12 runs (12 atoms, 196 k-points): from 10 s (bands at 28 k-points) to 56 s (bands at 1,661 k-points) on 16 vCPUs (AMD EPYC), summing to 5.3 min.", "BoltzTraP2, band interpolation and Boltzmann transport, 5 runs (12 atoms, 7 bands): from 2 s (28 irreducible k-points) to 9 s (1,175 irreducible k-points) on 4 vCPUs (AMD EPYC), summing to 20 s.", "BoltzTraP2, band interpolation and Boltzmann transport (12 atoms, 7 bands, 3,322 irreducible k-points): 55 s on 32 vCPUs (AMD EPYC).", "Together these used 1.9 vCPU-hours."]}}